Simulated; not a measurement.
{"title": "Diffusion of Cu through TaSi₂, by Si vacancies", "series": ["Cu in silicides, on a non-metal's site", "Guests in TaSi₂, on the Si site"], "method": "Plane-wave PAW DFT in our DFT code, in a neutral periodic cell of the ideal crystal, of fixed size, at 0 K, with no zero-point energy or spin–orbit coupling. The learned potential PET-OMat-S 1.0 proposed starting structures, and gives none of the values. r²SCAN relaxed them with quicker settings: a 2×2×2 k-mesh, a smearing of 0.2 eV, coarser grids, larger cores for a host's late metals, and plane waves that fade out around 390 eV. r²SCAN's energies are single points at those structures, on a 5×5×5 mesh (interpolated from a coarser one) with that cutoff at 450 eV and a search for lower electronic and magnetic states, and are extrapolated from a smearing of 0.1 eV to none. PBEsol, RPBE and optB86b-vdW gave single points on the coarse mesh, with spin only where r²SCAN has moments and with those structures stretched to each one's own lattice, and take r²SCAN's correction for the mesh. Tantalum has 13 valence electrons.", "search": "The potential found 32 forms and tried 88 paths between them. r²SCAN then made 21 relaxations, screened the saddles that could matter by single points, and made 8 climbing-image elastic bands, from bent starts. No saddle's vibrations were calculated. The search allows one vacancy, within 5.5 Å of the guest, and at most one host atom on a wrong site, so it leaves out clusters of vacancies. This is diffusion through the perfect lattice, while in a real film grain boundaries are often much faster.", "definitions": "The migration barrier is the highest saddle of the lowest path found on which the guest can travel without end, over the defect's lowest form. The pair has to travel as a whole, so the vacancy must also get round the guest, or leave it and come back. A binding energy is positive where the two attract. The activation energies are the highest saddle over the lone guest on its site, with and without the cost of making the vacancy, and hold at low temperature while few guests are paired. But where a vacancy costs less than the binding energy, most guests on these sites are paired in equilibrium, so the one with equilibrium vacancies counts from the pair, and equals the migration barrier. Clusters aren't allowed for. A guest that prefers another sort of site has to pay that difference too. A removed host atom goes to a reservoir at either of two limits. Each is where the host meets that pure element (body-centred cubic Ta; diamond-cubic Si) or, if that comes first, where the other element's vacancies cost nothing. Each method has its own limits, which are named as in r²SCAN. These are outer bounds, which ignore antisites, the host's other compounds and any that the guest would form. A relaxation volume is by how much the defect would swell the crystal at a fixed shape (which the bulk modulus also assumes), and directions are on the conventional cell's three axes.", "known_errors": "Against measurements, the main method's activation energies with equilibrium vacancies, taken at a pure element's chemical potential or midway between the two and not at these records' narrower limits, were 51% off on average (2.25 eV, and at worst 101% too high, for Mo in MoSi₂) for 10 cases in TiC, ZrC, NbC, NiAl, MoSi₂, TiSi₂, CoSi₂ and TiN, and 9 were too high. That misses our mark for the values. The other functionals erred alike. The cell's size and the search's limits explain a part. The rest, which wasn't tested, is probably that real samples are off stoichiometry, and diffuse by clusters of defects or along boundaries. So diffusion in a real film may be many decades faster. The barrier wasn't checked apart from the other terms. In tests, a final mesh 1.6 times as dense moved 9 barriers by 0.01 eV on average (0.4% of their size, and 0.03 eV at most), and 21 vacancies' formation energies by 0.03 eV on average (1.4% of their size, and 0.13 eV at most). Cells of twice the size moved 14 barriers by 0.09 eV on average (3.0% of their size, and 0.39 eV at most), and 12 vacancies' formation energies by 0.07 eV on average (2.3% of their size, and 0.29 eV at most). VASP in our DFT code's place moved 7 barriers by 0.01 eV on average (0.3% of their size, and 0.02 eV at most), and 4 vacancies' formation energies by 0.01 eV on average (0.3% of their size, and 0.02 eV at most). The search can miss a lower path or form. Of 53 routes that a test searched again, twice as hard and with other potentials, 4 ended with a saddle or a resting form over 0.1 eV lower, and 2 with one that much higher, by up to 23% of the barrier. Binding energies are less sure in proportion. The denser mesh moved 7 of them by 0.03 eV on average (9% of their size, and 0.06 eV at most), and the larger cells moved 10 by 0.04 eV (10%, and 0.14 eV at most).", "host": {"name": "TaSi₂", "structure": "CrSi₂ type", "space_group": "P6_222 (180)", "r²SCAN lattice constants, Å": [4.777, 4.777, 6.556], "r²SCAN bulk modulus, GPa": 196, "supercell": "162 sites, at least 13.11 Å from their images", "formation energy, eV per atom": {"r²SCAN": -0.46, "PBEsol": -0.58, "RPBE": -0.44, "optB86b-vdW": -0.45}, "r²SCAN mean Bader charges, e": {"Ta": 0.94, "Si": -0.47}, "r²SCAN chemical potentials, in eV from the pure elements'": {"Ta-rich": {"Ta": 0.0, "Si": -0.69}, "Si-rich": {"Ta": -1.38, "Si": 0.0}}}, "values": {"migration barrier, eV": {"r²SCAN": 1.04, "PBEsol": 1.06, "RPBE": 0.96, "optB86b-vdW": 0.98}, "vacancy's formation energy, eV": {"against pure Si": {"r²SCAN": 1.99, "PBEsol": 2.32, "RPBE": 1.81, "optB86b-vdW": 1.97}, "Ta-rich": {"r²SCAN": 1.3, "PBEsol": 1.44, "RPBE": 1.15, "optB86b-vdW": 1.29}, "Si-rich": {"r²SCAN": 1.99, "PBEsol": 2.32, "RPBE": 1.81, "optB86b-vdW": 1.97}}, "activation energy with equilibrium vacancies, eV": {"Ta-rich": {"r²SCAN": 2.47, "PBEsol": 2.61, "RPBE": 2.22, "optB86b-vdW": 2.39}, "Si-rich": {"r²SCAN": 3.16, "PBEsol": 3.49, "RPBE": 2.89, "optB86b-vdW": 3.07}}, "binding energy of the lowest pair, eV": {"r²SCAN": -0.12, "PBEsol": -0.11, "RPBE": -0.11, "optB86b-vdW": -0.12}, "activation energy at a fixed concentration of vacancies, eV": {"r²SCAN": 1.17, "PBEsol": 1.17, "RPBE": 1.07, "optB86b-vdW": 1.1}, "r²SCAN binding energy of a pair 5.41 Å apart, eV": -0.12, "the path's highest hop that moves the guest": {"in which": "the guest moves 2.62 Å", "its top over the lowest pair, eV": {"r²SCAN": 1.04, "PBEsol": 1.08, "RPBE": 0.96, "optB86b-vdW": 1.0}}, "directions": "That barrier is for travel in all three dimensions.", "agreement": "r²SCAN, PBEsol, RPBE and optB86b-vdW put the migration barrier from 0.96 to 1.06 eV, a spread of 10% of r²SCAN's value."}, "rates": {"about": "Each is log₁₀ of a rate in s⁻¹, as ν exp(−E/kT) with that functional's energy. ν is 3.1 THz, the frequency in a sine-shaped well of the limiting hop's r²SCAN height, length and mass. That leaves out the entropy and the number of equivalent hops, which can add two or more decades, and an error of 0.1 eV is 0.75 decades at 400 °C.", "one pair's passages over the highest saddle": {"100 °C": {"r²SCAN": -1.6, "PBEsol": -1.8, "RPBE": -0.4, "optB86b-vdW": -0.8}, "400 °C": {"r²SCAN": 4.7, "PBEsol": 4.6, "RPBE": 5.3, "optB86b-vdW": 5.1}, "800 °C": {"r²SCAN": 7.6, "PBEsol": 7.5, "RPBE": 8.0, "optB86b-vdW": 7.9}}}, "the lowest form, in r²SCAN": {"form": "The guest is on a site of Si, 0.05 Å from its centre. Empty site: Si (5.5 Å from the guest).", "guest's nearest atoms' distances, Å": {"Si": [2.48, 2.48, 2.67, 2.68, 2.68, 3.14], "Ta": [2.65, 2.65, 2.79, 2.79, 2.83]}, "guest's Bader charge, e": -0.32, "guest's Bader volume, Å³": 12.3, "guest's moment, μB": 0.0, "relaxation volume, Å³": -0.1, "atoms around the guest (x y z from it, Å)": "Si -1.14 0.58 2.13; Si -0.04 -1.29 -2.12; Ta 0.00 1.41 -2.25; Ta 1.21 -0.71 2.25; Si -2.30 -1.35 0.03; Si 0.06 2.68 0.02; Si 2.35 -1.28 -0.01; Ta 0.01 -2.79 0.01; Ta -2.42 1.40 0.01; Ta 2.46 1.42 0.01; Si -2.30 -0.04 -2.15; Si 2.42 -0.01 -2.17; Si -1.28 -2.06 2.17; Si 1.20 2.11 2.18"}, "the highest saddle, in r²SCAN": {"on a hop in which": "the guest moves 2.62 Å", "guest's nearest atoms' distances, Å": {"Ta": [2.54, 2.54], "Si": [2.55, 2.55, 2.59, 2.59]}, "guest's Bader charge, e": -0.15, "guest's Bader volume, Å³": 14.1, "guest's moment, μB": 0.0, "relaxation volume, Å³": 1.2, "atoms around the guest (x y z from it, Å)": "Ta 1.91 -1.15 1.21; Ta -1.96 1.08 -1.21; Si -0.56 -2.25 1.07; Si -1.67 -1.60 -1.08; Si 1.69 1.64 1.07; Si 0.58 2.28 -1.07; Ta 0.60 -3.12 -1.08; Ta -3.01 -1.04 1.08; Ta 3.02 1.04 -1.08; Ta -0.61 3.13 1.08"}, "path": {"about": "Energies here are r²SCAN's with the quicker settings, over form A, which is the lowest with the final ones. These hops can be repeated without end, and each round advances the guest by 2.19 Å along [0 0 1] on average.", "forms": {"A": {"energy, eV": 0.0, "form": "The guest is on a site of Si, 0.05 Å from its centre. Empty site: Si (5.5 Å from the guest)."}, "B": {"energy, eV": 0.16, "form": "The guest is on a site of Si, 0.05 Å from its centre. Empty site: Si (3.1 Å from the guest)."}, "C": {"energy, eV": 0.09, "form": "The guest is on a site of Si, 0.01 Å from its centre. Empty site: Si (2.6 Å from the guest)."}, "D": {"energy, eV": 0.05, "form": "The guest is on a site of Si, 0.06 Å from its centre. Empty site: Si (4.3 Å from the guest)."}, "E": {"energy, eV": 0.0, "form": "The guest is on a site of Si, 0.07 Å from its centre. Empty site: Si (4.7 Å from the guest)."}, "F": {"energy, eV": 0.03, "form": "The guest is on a site of Si, 0.05 Å from its centre. Empty site: Si (4.3 Å from the guest)."}, "G": {"energy, eV": 0.17, "form": "The guest is on a site of Si, 0.11 Å from its centre. Empty site: Si (3.2 Å from the guest)."}, "H": {"energy, eV": 0.18, "form": "The guest is on a site of Si, 0.08 Å from its centre. Empty site: Si (2.6 Å from the guest)."}}, "hops": [{"from": "A", "to": "B", "in which": "an atom of Si moves 2.56 Å", "top, eV": 0.54}, {"from": "B", "to": "C", "in which": "an atom of Si moves 2.34 Å", "top, eV": 0.7}, {"from": "C", "to": "B", "in which": "an atom of Si moves 2.34 Å", "top, eV": 0.7}, {"from": "B", "to": "D", "in which": "an atom of Si moves 2.54 Å", "top, eV": null, "note": "Its top wasn't converged in DFT, but was judged to lie below the highest."}, {"from": "D", "to": "E", "in which": "an atom of Si moves 2.54 Å", "top, eV": null, "note": "Its top wasn't converged in DFT, but was judged to lie below the highest."}, {"from": "E", "to": "F", "in which": "an atom of Si moves 2.52 Å", "top, eV": null, "note": "Its top wasn't converged in DFT, but was judged to lie below the highest."}, {"from": "F", "to": "G", "in which": "an atom of Si moves 2.52 Å", "top, eV": null, "note": "Its top wasn't converged in DFT, but was judged to lie below the highest."}, {"from": "G", "to": "H", "in which": "an atom of Si moves 2.44 Å", "top, eV": null, "note": "Its top wasn't converged in DFT, but was judged to lie below the highest."}, {"from": "H", "to": "H", "in which": "the guest moves 2.62 Å", "top, eV": 1.07}, {"from": "H", "to": "G", "in which": "an atom of Si moves 2.44 Å", "top, eV": null, "note": "Its top wasn't converged in DFT, but was judged to lie below the highest."}, {"from": "G", "to": "F", "in which": "an atom of Si moves 2.52 Å", "top, eV": null, "note": "Its top wasn't converged in DFT, but was judged to lie below the highest."}, {"from": "F", "to": "E", "in which": "an atom of Si moves 2.52 Å", "top, eV": null, "note": "Its top wasn't converged in DFT, but was judged to lie below the highest."}, {"from": "E", "to": "D", "in which": "an atom of Si moves 2.54 Å", "top, eV": null, "note": "Its top wasn't converged in DFT, but was judged to lie below the highest."}, {"from": "D", "to": "B", "in which": "an atom of Si moves 2.54 Å", "top, eV": null, "note": "Its top wasn't converged in DFT, but was judged to lie below the highest."}, {"from": "B", "to": "A", "in which": "an atom of Si moves 2.56 Å", "top, eV": 0.54}]}, "run_times": ["r²SCAN relaxation of the perfect supercell, in our DFT code (162 atoms): 145 s on 16 vCPUs (AMD EPYC).", "r²SCAN single points at the full cutoff, on the fine mesh with a search for lower electronic states, and on the coarse mesh, in our DFT code, 8 runs (161 to 162 atoms): 378 to 1,116 s each on 32 vCPUs (AMD EPYC, Intel Xeon).", "single points in PBEsol, RPBE, optB86b-vdW, in our DFT code, 4 runs (161 to 162 atoms): 148 to 1,496 s each on 8 vCPUs (AMD EPYC).", "relaxations of a reference crystal or molecule in each functional, in our DFT code, 8 runs (1 to 9 atoms): 5 to 46 s each on 8 vCPUs (AMD EPYC).", "a search for forms and paths with the learned potential PET-OMat-S 1.0, which only proposes structures (161 atoms): 601 s on 8 vCPUs (Intel Xeon).", "a stretch of the search for the lowest path, which is many r²SCAN relaxations and elastic bands, in our DFT code, 3 runs (161 atoms): 268 to 2,911 s each on 16 vCPUs (AMD EPYC).", "a search for single sites' forms with the learned potential PET-OMat-S 1.0, which only proposes structures, 2 runs (161 to 162 atoms): 43 to 224 s each on 4 vCPUs (Intel Xeon).", "r²SCAN relaxations of one site, in our DFT code, 2 runs (161 to 162 atoms): 96 to 358 s each on 8 vCPUs (AMD EPYC)."]}